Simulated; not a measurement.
{"formula": "Sc3MgIn", "space_group": "Cmcm", "property": "a calculation that gave no result", "of": {"calculation": "a search for hops in a learned potential", "settings": {"ion": "Sc", "by": "vacancy"}}, "method": {"name": "a search for hops in a learned potential, for the crystal as relaxed in r²SCAN", "program": "UPET 0.3.1, and the DFT code"}, "notes": ["The remaining notes are on the crystal's structure and ground state.", "r²SCAN can give a metal moments that are too large, or that the real one lacks, and can choose the wrong order."], "caution": "The crystal's structure or ground state is in some doubt; see the notes after the results.", "structure": {"cell": {"a": 4.846, "b": 19.636, "c": 4.846}, "sites": [["Sc", "4c", 0, 0.0532, 0.25], ["Sc", "4c", 0, 0.2498, 0.25], ["Sc", "4c", 0, 0.4454, 0.25], ["Mg", "4c", 0, 0.8484, 0.25], ["In", "4c", 0, 0.6539, 0.25]], "relaxed_in": "r²SCAN", "starting_structure": "a calculated one from the Alexandria database"}, "ground_state": {"method": "r²SCAN", "program": "dft", "energy_above_hull_meV_per_atom": 19, "magnetic_order": "ferrimagnetic", "kind_of_order_is_decided_in_this_method": false}, "notes_on_the_results": {"notes": ["No barrier is given for Sc by vacancies in all three directions, since the lowest path that was found between Sc's own sites needs a hop of 3.84 Å, while In's lie 3.07 Å from them, so that a cycle of jumps through those, which isn't tried, may be lower. So DFT had no sound path to calculate. The search ran in the learned potential PET-OMat, in a supercell of 90 atoms that repeats every 12.2 Å, with the crystal's lattice held. The vacancy and its saddles were then relaxed again in a cell of 270 atoms (19.0 Å), whose energies are given. The vacancy is lowest at Sc2. It is 0.15 eV higher at Sc1 (1 atom of Mg has moved 2.9 Å) and 0.35 eV higher at Sc3. Energies are counted from the vacancy's lowest form. The vacancy's lowest hops are one from Sc3 to Sc3, of 3.24 Å in the bc plane, with its saddle at 0.65 eV (0.85 in the smaller cell); one from Sc1 to Sc3, of 3.22 Å in the ab plane, at 0.96 eV; one from Sc1 to Sc1, of 3.20 Å in the bc plane, at 1.30 eV; one from Sc2 to Sc2, of 3.43 Å along ⟨101⟩, at 1.31 eV; one from Sc1 to Sc3, of 3.43 Å along ⟨101⟩, at 1.77 eV. Of 15 candidate hops, 7 were followed to a saddle. As the potential relaxes them, without DFT, the hops that it followed to a saddle cross the crystal in all three directions at 2.32 eV, which fails a check and may be far off. That figure doesn't count as a value. Every barrier, place, length and energy here, but the perfect crystal's, comes from structures that the learned potential relaxed and DFT didn't. The potential's own figures are also in doubt, since the top of a hop that may decide the barrier changes from 0.85 to 0.65 eV between supercells of 90 and 270 atoms. Within one search, any second potential only recalculates the energies, with no atom moved, and its figures aren't given here.", "The remaining notes are on the crystal's structure and ground state.", "The magnetic order is undecided, since the lowest states are too close to rank with confidence."]}, "run_times": {"this_calculation": ["The learned potential PET-OMat, relaxations and nudged elastic bands for a vacancy's hops, then single points of the smaller cell in MACE-MPA-0 (89 atoms, at least 7 paths, minima and saddles relaxed again with 269 atoms): 2.3 min on 16 vCPUs (AMD EPYC)."]}}